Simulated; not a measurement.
{"material": "PbZr₀.₂₅Ti₀.₇₅O₃/NaTaO₃ on PbZr₀.₂₅Ti₀.₇₅O₃(001)", "family": "junctions of perovskite oxides", "design": {"substrate": "PbZr0.25Ti0.75O3", "face": "001", "first": "PbZr0.25Ti0.75O3", "second": "NaTaO3"}, "junction": "PbZr₀.₂₅Ti₀.₇₅O₃/NaTaO₃ on PbZr₀.₂₅Ti₀.₇₅O₃(001)", "structure": "perovskite", "substrate": "PbZr₀.₂₅Ti₀.₇₅O₃", "face": "(001)", "method": {"program": "dft", "version": "0.2.0 for most permittivities and relaxations of superlattices", "settings": "PAW at 520 eV. Each layer is relaxed in r²SCAN as a strained bulk crystal. Its band edges are those of a dielectric-dependent hybrid, which is PBE0 with its share of exact exchange set once to the inverse of the layer's electronic permittivity in r²SCAN. r²SCAN adds the shifts from a finer k-mesh and from spin–orbit coupling. The potentials at the atoms of an r²SCAN superlattice line up the two layers, whose middles are held while the interfaces relax, and the barriers are the mean of its two interfaces'."}, "check_against_measurements": {"summary": "The barrier for holes was compared with five measured junctions (Schafranek et al., 2011; Treske et al., 2015; Baniecki et al., 2017; Kim et al., 2019; Hoffmann et al., 2026), which are too few for a verdict. Two of the five are photoemission values that their authors think 0.3 and 0.4 eV too small, and two more junctions were left out since laboratories disagree. Its mean error was 0.58 eV in a value, more than the measured values' mean size of 0.34 eV, and 0.43 eV in a change between two junctions, which beats predicting no change (0.73 eV) only through one of the five. Two barriers calculated as 1.1 eV were measured as 0.16 and 0.30 eV, and one calculated as −0.54 eV as 0.15 eV. HSE06, which hadn't been chosen beforehand, did better on the same five, with 0.37 eV in a value and 0.16 eV in a change. The barrier for electrons did worse than predicting no change, with a mean error of 1.2 eV on six junctions, whose values were derived from valence offsets and gaps, or from tunnelling fits that their authors call underestimates (Kim et al., 2017 and 2019; Cho et al., 2021). Alloys and the gaps are unchecked.", "properties": {"barrier for holes": {"bar": "missed, with too few cases, an error in a change of 0.43 eV, against a bar of 0.35 and 0.73 for predicting no change, and an error in a value of 0.58 eV, against a bar of 0.17", "least_change_taken_as_resolved": "0.75 eV"}}, "failed": {"barrier for electrons": "an error in a change of 0.83 eV, against a bar of 0.13 and 0.27 for predicting no change"}}, "warnings": "An alloy is one small ordered cell, the interfaces are undoped, and the atoms don't vibrate. Whether a layer could be grown, or would relax its strain, separate or take another structure, is untested. Each bulk layer keeps a centre of inversion, so a ferroelectric is calculated unpolarised. The superlattice's free planes can polarise. In five junctions with a titanate, barring their moves in the plane changed the r²SCAN line-up by up to 0.05 eV. Relaxed in the DFT code's r²SCAN, eleven alloys' lattice constants lay from 0.1% below to 0.8% above the interpolated ones, so an alloy's strains can be out by that much. Two B cations in equal amounts are in rock-salt order, whose gap may be far from a random alloy's. The layers share an AO plane at one interface and a BO₂ plane at the other, and the barriers are the mean of the two. Those planes leave no charge even where the cations' valences differ, so any electron gas is left out.", "definitions": "The barrier for electrons is the second layer's conduction edge less the first's, and that for holes is the first's valence edge less the second's. Of the four methods, the last is the result, and the only one that the check against measurements speaks of. The substrate only sets the lattice in the plane. Strain is positive under tension, against a lattice that in an alloy is interpolated linearly between calculated ones.", "barriers_from_the_first_layer_into_the_second_eV": {"r²SCAN": {"electrons": 0.464, "holes": 0.566}, "HSE06": {"electrons": 0.33, "holes": 0.831}, "dielectric-dependent hybrid": {"electrons": 0.589, "holes": 1.094}, "that hybrid with spin–orbit coupling": {"electrons": 0.502, "holes": 1.093}}, "calculated_alignment": "straddling (type I)", "layers": [{"material": "PbZr₀.₂₅Ti₀.₇₅O₃", "is_an_ordered_model_of_an_alloy": true, "strains_along_the_cell_vectors_in_the_plane_percent": [0.0, 0.0], "principal_strains_in_the_plane_percent": [0.0, 0.0], "strain_along_the_growth_percent": 0.37, "mean_bonds_A": {"Zr–O": 2.084, "Ti–O": 1.981}, "mean_B_O_B_angles_degrees": {"in the plane": 167.5, "across the plane": 170.8}, "electronic_permittivity_r2scan": 7.14, "share_of_exact_exchange": 0.14, "orbitals_of_the_edges_r2scan": {"valence": {"O 2p": 0.749, "Pb 6s": 0.247}, "conduction": {"Ti 3d": 0.998}}, "gap_eV": {"r²SCAN": 1.803, "HSE06": 2.63, "dielectric-dependent hybrid": 2.506, "that hybrid with spin–orbit coupling": 2.483}, "structure_before_relaxing_A": {"symbols": ["O", "O", "O", "O", "O", "O", "O", "O", "O", "O", "O", "O", "Zr", "Ti", "Ti", "Ti", "Pb", "Pb", "Pb", "Pb"], "cell": [[5.635, 0.0, 0.0], [0.0, 5.635, 0.0], [0.0, 0.0, 7.969]], "positions": [[1.267875, 1.549625, -0.199227], [4.085375, 1.267875, 0.199227], [1.549625, 4.367125, -0.199227], [4.367125, 4.085375, 0.199227], [0.281747, 0.0, 1.99225], [2.535753, 2.8175, 1.99225], [1.267875, 1.549625, 4.183727], [4.085375, 1.267875, 3.785273], [1.549625, 4.367125, 4.183727], [4.367125, 4.085375, 3.785273], [-0.281747, 0.0, 5.97675], [3.099247, 2.8175, 5.97675], [0.0, 0.0, 0.0], [2.8175, 2.8175, 0.0], [0.0, 0.0, 3.9845], [2.8175, 2.8175, 3.9845], [2.8175, 0.0, 1.99225], [0.0, 2.8175, 1.99225], [2.8175, 0.0, 5.97675], [0.0, 2.8175, 5.97675]]}, "structure_after_relaxing_A": {"symbols": ["O", "O", "O", "O", "O", "O", "O", "O", "O", "O", "O", "O", "Zr", "Ti", "Ti", "Ti", "Pb", "Pb", "Pb", "Pb"], "cell": [[5.635, 0.0, 0.0], [0.0, 5.635, 0.0], [-0.005647, -0.02672, 7.998631]], "positions": [[1.227212, 1.653596, 7.960246], [3.95964, 1.238278, 0.138458], [1.669714, 4.370003, 7.860174], [4.402141, 3.954684, 0.038385], [0.132931, -0.096371, 2.074205], [2.683451, 2.900189, 2.020672], [1.449394, 1.354858, 4.030354], [4.260106, 1.435398, 3.860047], [1.369247, 4.172882, 4.138584], [4.179959, 4.253422, 3.968278], [5.496423, 0.069651, 5.924426], [2.945902, 2.708091, 5.977959], [0.0, -0.0, -0.0], [2.8175, 2.8175, -0.0], [-0.002823, -0.01336, 3.999316], [2.814677, 2.80414, 3.999316], [2.809326, -0.035371, 2.075032], [0.025863, 2.818951, 2.056388], [2.820027, 0.008652, 5.923599], [-0.03151, 2.789329, 5.942244]]}}, {"material": "NaTaO₃", "is_an_ordered_model_of_an_alloy": false, "strains_along_the_cell_vectors_in_the_plane_percent": [2.64, 2.64], "principal_strains_in_the_plane_percent": [2.64, 2.64], "strain_along_the_growth_percent": -0.48, "mean_bonds_A": {"Ta–O": 1.996}, "mean_B_O_B_angles_degrees": {"in the plane": 165.0, "across the plane": 157.8}, "electronic_permittivity_r2scan": 4.76, "share_of_exact_exchange": 0.21, "orbitals_of_the_edges_r2scan": {"valence": {"O 2p": 0.999}, "conduction": {"O 2p": 0.023, "Ta 5d": 0.973}}, "gap_eV": {"r²SCAN": 2.833, "HSE06": 3.791, "dielectric-dependent hybrid": 4.189, "that hybrid with spin–orbit coupling": 4.078}, "structure_before_relaxing_A": {"symbols": ["O", "O", "O", "O", "O", "O", "O", "O", "O", "O", "O", "O", "Ta", "Ta", "Ta", "Ta", "Na", "Na", "Na", "Na"], "cell": [[5.635, 0.0, 0.0], [0.0, 5.635, 0.0], [0.0, 0.0, 7.64449]], "positions": [[1.267875, 1.549625, -0.191088], [4.085375, 1.267875, 0.191088], [1.549625, 4.367125, -0.191088], [4.367125, 4.085375, 0.191088], [0.281785, 0.0, 1.911122], [2.535715, 2.8175, 1.911122], [1.267875, 1.549625, 4.013333], [4.085375, 1.267875, 3.631157], [1.549625, 4.367125, 4.013333], [4.367125, 4.085375, 3.631157], [-0.281785, 0.0, 5.733367], [3.099285, 2.8175, 5.733367], [0.0, 0.0, 0.0], [2.8175, 2.8175, 0.0], [0.0, 0.0, 3.822245], [2.8175, 2.8175, 3.822245], [2.8175, 0.0, 1.911122], [0.0, 2.8175, 1.911122], [2.8175, 0.0, 5.733367], [0.0, 2.8175, 5.733367]]}, "structure_after_relaxing_A": {"symbols": ["O", "O", "O", "O", "O", "O", "O", "O", "O", "O", "O", "O", "Ta", "Ta", "Ta", "Ta", "Na", "Na", "Na", "Na"], "cell": [[5.635, 0.0, 0.0], [0.0, 5.635, 0.0], [0.0, 0.0, 7.72811]], "positions": [[1.410522, 1.406995, 7.465862], [4.228022, 1.410505, 0.262248], [1.406978, 4.224495, 7.465862], [4.224478, 4.228005, 0.262248], [0.379887, -0.000711, 1.932027], [2.437613, 2.816789, 1.932027], [1.410522, 1.406995, 4.126303], [4.228022, 1.410505, 3.601807], [1.406978, 4.224495, 4.126303], [4.224478, 4.228005, 3.601807], [5.255113, 0.000711, 5.796082], [3.197387, 2.818211, 5.796082], [0.0, -0.0, -0.0], [2.8175, 2.8175, -0.0], [0.0, -0.0, 3.864055], [2.8175, 2.8175, 3.864055], [2.857297, 0.001578, 1.932027], [-0.039797, 2.819078, 1.932027], [2.777703, -0.001578, 5.796082], [0.039797, 2.815922, 5.796082]]}}], "superlattice": {"thicknesses_A": {"NaTaO₃": 21.3, "PbZr₀.₂₅Ti₀.₇₅O₃": 26.0}, "atoms_held": [1, 3, 6, 8, 11, 14, 17, 20, 23, 26, 29, 31, 34, 36, 39, 42, 45, 48, 51, 53, 56, 59, 63, 66, 70, 73, 76, 79, 82, 85, 89, 92, 95, 98, 102, 105, 108, 111, 115, 118], "structure_before_relaxing_A": {"symbols": ["O", "O", "O", "O", "O", "O", "O", "O", "O", "O", "O", "O", "O", "O", "O", "O", "O", "O", "O", "O", "O", "O", "O", "O", "O", "O", "O", "O", "O", "O", "O", "O", "O", "Ta", "Ta", "Ta", "Ta", "Ta", "Ta", "Ta", "Ta", "Ta", "Ta", "Ta", "Na", "Na", "Na", "Na", "Na", "Na", "Na", "Na", "Na", "Na", "Na", "O", "O", "O", "O", "O", "O", "O", "O", "O", "O", "O", "O", "O", "O", "O", "O", "O", "O", "O", "O", "O", "O", "O", "O", "O", "O", "O", "O", "O", "O", "O", "O", "O", "O", "O", "O", "O", "O", "O", "Zr", "Zr", "Zr", "Ti", "Ti", "Ti", "Ti", "Ti", "Ti", "Ti", "Ti", "Ti", "Ti", "Pb", "Pb", "Pb", "Pb", "Pb", "Pb", "Pb", "Pb", "Pb", "Pb", "Pb", "Pb", "Pb"], "cell": [[5.635, 0.0, 0.0], [0.0, 5.635, 0.0], [-0.018353, -0.08684, 47.247853]], "positions": [[1.392169, 1.320155, 46.985605], [1.410522, 1.406995, 7.465862], [1.410522, 1.406995, 15.193972], [4.228022, 1.410505, 7.990358], [4.228022, 1.410505, 15.718468], [1.388625, 4.137655, 46.985605], [1.406978, 4.224495, 7.465862], [1.406978, 4.224495, 15.193972], [4.224478, 4.228005, 7.990358], [4.224478, 4.228005, 15.718468], [0.379887, -0.000711, 1.932027], [0.379887, -0.000711, 9.660137], [0.379887, -0.000711, 17.388247], [2.437613, 2.816789, 1.932027], [2.437613, 2.816789, 9.660137], [2.437613, 2.816789, 17.388247], [1.410522, 1.406995, 4.126303], [1.410522, 1.406995, 11.854413], [1.410522, 1.406995, 19.582523], [4.228022, 1.410505, 3.601807], [4.228022, 1.410505, 11.329917], [4.228022, 1.410505, 19.058027], [1.406978, 4.224495, 4.126303], [1.406978, 4.224495, 11.854413], [1.406978, 4.224495, 19.582523], [4.224478, 4.228005, 3.601807], [4.224478, 4.228005, 11.329917], [4.224478, 4.228005, 19.058027], [5.255113, 0.000711, 5.796082], [5.255113, 0.000711, 13.524192], [3.197387, 2.818211, 5.796082], [3.197387, 2.818211, 13.524192], [3.197387, 2.818211, 21.252302], [-0.0, -0.0, 0.0], [-0.0, -0.0, 7.72811], [-0.0, -0.0, 15.45622], [2.8175, 2.8175, 7.72811], [2.8175, 2.8175, 15.45622], [-0.0, -0.0, 3.864055], [-0.0, -0.0, 11.592165], [-0.0, -0.0, 19.320275], [2.8175, 2.8175, 3.864055], [2.8175, 2.8175, 11.592165], [2.8175, 2.8175, 19.320275], [2.857297, 0.001578, 1.932027], [2.857297, 0.001578, 9.660137], [2.857297, 0.001578, 17.388247], [5.595203, 2.819078, 1.932027], [5.595203, 2.819078, 9.660137], [5.595203, 2.819078, 17.388247], [2.777703, -0.001578, 5.796082], [2.777703, -0.001578, 13.524192], [0.039797, 2.815922, 5.796082], [0.039797, 2.815922, 13.524192], [0.039797, 2.815922, 21.252302], [1.231447, 1.673636, 23.213575], [1.2258, 1.646916, 31.212206], [1.220153, 1.620196, 39.210837], [3.958228, 1.231598, 23.390418], [3.952581, 1.204878, 31.389049], [3.946934, 1.178158, 39.38768], [3.95964, 1.238278, 0.138458], [1.673949, 4.390043, 23.113503], [1.668302, 4.363323, 31.112134], [1.662655, 4.336603, 39.110765], [4.400729, 3.948004, 23.290345], [4.395082, 3.921284, 31.288976], [4.389435, 3.894564, 39.287607], [4.402141, 3.954684, 0.038385], [0.131519, 5.531949, 25.326165], [0.125872, 5.505229, 33.324796], [0.120225, 5.478509, 41.323427], [2.682039, 2.893509, 25.272632], [2.676392, 2.866789, 33.271263], [2.670745, 2.840069, 41.269894], [1.447982, 1.348178, 27.282314], [1.442335, 1.321458, 35.280945], [1.436688, 1.294738, 43.279576], [4.258694, 1.428718, 27.112007], [4.253047, 1.401998, 35.110638], [4.2474, 1.375278, 43.109269], [1.367835, 4.166202, 27.390544], [1.362188, 4.139482, 35.389175], [1.356541, 4.112762, 43.387806], [4.178547, 4.246742, 27.220238], [4.1729, 4.220022, 35.218869], [4.167253, 4.193302, 43.2175], [5.500658, 0.089691, 21.177755], [5.495011, 0.062971, 29.176386], [5.489364, 0.036251, 37.175017], [5.483717, 0.009531, 45.173648], [2.94449, 2.701411, 29.229919], [2.938843, 2.674691, 37.22855], [2.933196, 2.647971, 45.227181], [-0.001412, -0.00668, 23.25196], [-0.007059, -0.0334, 31.250591], [-0.012706, -0.06012, 39.249222], [2.816088, 2.81082, 23.25196], [2.810441, 2.7841, 31.250591], [2.804794, 2.75738, 39.249222], [2.8175, 2.8175, -0.0], [-0.004235, -0.02004, 27.251276], [-0.009882, -0.04676, 35.249907], [-0.015529, -0.07348, 43.248538], [2.813265, 2.79746, 27.251276], [2.807618, 2.77074, 35.249907], [2.801971, 2.74402, 43.248538], [2.807914, -0.042051, 25.326992], [2.802267, 5.566229, 33.325623], [2.79662, 5.539509, 41.324254], [0.024451, 2.812271, 25.308348], [0.018804, 2.785551, 33.306979], [0.013157, 2.758831, 41.30561], [2.824262, 0.028692, 21.176928], [2.818615, 0.001972, 29.175559], [2.812968, -0.024748, 37.17419], [2.807321, -0.051468, 45.172821], [5.602078, 2.782649, 29.194204], [5.596431, 2.755929, 37.192835], [5.590784, 2.729209, 45.191466]]}, "structure_after_relaxing_A": {"symbols": ["O", "O", "O", "O", "O", "O", "O", "O", "O", "O", "O", "O", "O", "O", "O", "O", "O", "O", "O", "O", "O", "O", "O", "O", "O", "O", "O", "O", "O", "O", "O", "O", "O", "Ta", "Ta", "Ta", "Ta", "Ta", "Ta", "Ta", "Ta", "Ta", "Ta", "Ta", "Na", "Na", "Na", "Na", "Na", "Na", "Na", "Na", "Na", "Na", "Na", "O", "O", "O", "O", "O", "O", "O", "O", "O", "O", "O", "O", "O", "O", "O", "O", "O", "O", "O", "O", "O", "O", "O", "O", "O", "O", "O", "O", "O", "O", "O", "O", "O", "O", "O", "O", "O", "O", "O", "Zr", "Zr", "Zr", "Ti", "Ti", "Ti", "Ti", "Ti", "Ti", "Ti", "Ti", "Ti", "Ti", "Pb", "Pb", "Pb", "Pb", "Pb", "Pb", "Pb", "Pb", "Pb", "Pb", "Pb", "Pb", "Pb"], "cell": [[5.635, 0.0, 0.0], [0.0, 5.635, 0.0], [-0.018353, -0.08684, 47.247853]], "positions": [[1.396117, 1.261196, 47.075996], [1.410522, 1.406995, 7.465862], [1.505572, 1.299106, 15.188455], [4.228022, 1.410505, 7.990358], [4.34908, 1.509231, 15.710366], [1.385215, 4.074478, 47.0525], [1.406978, 4.224495, 7.465862], [1.319965, 4.120034, 15.177216], [4.224478, 4.228005, 7.990358], [4.114282, 4.326756, 15.706733], [0.300855, -0.116201, 1.933493], [0.379887, -0.000711, 9.660137], [0.377818, -0.111865, 17.355615], [2.52657, 2.770528, 1.910249], [2.437613, 2.816789, 9.660137], [2.456527, 2.727277, 17.369263], [1.512088, 1.290923, 4.069382], [1.410522, 1.406995, 11.854413], [1.456675, 1.322661, 19.493643], [4.354862, 1.530255, 3.610685], [4.228022, 1.410505, 11.329917], [4.277619, 1.444397, 19.051129], [1.29134, 4.110827, 4.104364], [1.406978, 4.224495, 11.854413], [1.31042, 4.118783, 19.511039], [4.091713, 4.355658, 3.632053], [4.224478, 4.228005, 11.329917], [4.131195, 4.283976, 19.029608], [5.262209, -0.001511, 5.794048], [5.255113, 0.000711, 13.524192], [3.174408, 2.79788, 5.788104], [3.197387, 2.818211, 13.524192], [3.105043, 2.732209, 21.242265], [-0.012226, 0.090046, 0.035566], [-0.0, 0.0, 7.72811], [0.003357, 0.120592, 15.439573], [2.8175, 2.8175, 7.72811], [2.805801, 2.940198, 15.455102], [-0.008461, 0.128675, 3.875242], [0.0, 0.0, 11.592165], [-0.018072, 0.09792, 19.260582], [2.800228, 2.954759, 3.839553], [2.8175, 2.8175, 11.592165], [2.791653, 2.940979, 19.316983], [2.797178, 0.257706, 1.924739], [2.857297, 0.001578, 9.660137], [2.828205, 0.220336, 17.339994], [5.606689, 3.016448, 1.922059], [5.595203, 2.819078, 9.660137], [5.603556, 3.02077, 17.360318], [2.791263, 0.071214, 5.803253], [2.777703, -0.001578, 13.524192], [0.011339, 2.880364, 5.812229], [0.039797, 2.815922, 13.524192], [0.007417, 2.979731, 21.376393], [1.33973, 1.5361, 23.047713], [1.2258, 1.646916, 31.212206], [1.274276, 1.538643, 39.19537], [3.983557, 1.218901, 23.394522], [3.952581, 1.204878, 31.389049], [3.954404, 1.146599, 39.348729], [4.211942, 1.337197, 0.139025], [1.584121, 4.262106, 23.136894], [1.668302, 4.363323, 31.112134], [1.620679, 4.258468, 39.119314], [4.349105, 3.966199, 23.4034], [4.395082, 3.921284, 31.288976], [4.39059, 3.864773, 39.292067], [4.238163, 4.147428, 0.094664], [0.125879, 5.47028, 25.333867], [0.125872, 5.505229, 33.324796], [0.074065, 5.407871, 41.353268], [2.665937, 2.693132, 25.279173], [2.676392, 2.866789, 33.271263], [2.715896, 2.656246, 41.291919], [1.41039, 1.303965, 27.337215], [1.442335, 1.321458, 35.280945], [1.392703, 1.228246, 43.353079], [4.208708, 1.287812, 27.147673], [4.253047, 1.401998, 35.110638], [4.197446, 1.223133, 43.182773], [1.400005, 4.116206, 27.366905], [1.362188, 4.139482, 35.389175], [1.372947, 4.048562, 43.381828], [4.230245, 4.089453, 27.174772], [4.1729, 4.220022, 35.218869], [4.230707, 4.037656, 43.219114], [5.368448, -0.091519, 21.193836], [5.468326, -0.116328, 29.173729], [5.489364, 0.036251, 37.175017], [5.474316, -0.195796, 45.2558], [2.956184, 2.655841, 29.237952], [2.938843, 2.674691, 37.22855], [2.949096, 2.598668, 45.241238], [0.003914, 0.041799, 23.243576], [-0.007059, -0.0334, 31.250591], [-0.018437, -0.034833, 39.261941], [2.834546, 2.891706, 23.277352], [2.810441, 2.7841, 31.250591], [2.794948, 2.790672, 39.237919], [2.785188, 2.962756, 0.035835], [0.007683, 0.111246, 27.249284], [-0.009882, -0.04676, 35.249907], [-0.030363, 0.04055, 43.285351], [2.794066, 2.92754, 27.258869], [2.807618, 2.77074, 35.249907], [2.784098, 2.887727, 43.287297], [2.832145, 0.230079, 25.328925], [2.802267, 5.566229, 33.325623], [2.793719, 5.839305, 41.322938], [-0.016171, 3.007285, 25.310683], [0.018804, 2.785551, 33.306979], [-0.061426, 2.933273, 41.340441], [2.796433, 0.212752, 21.406993], [2.840942, 0.163799, 29.203779], [2.812968, -0.024748, 37.17419], [2.772389, 0.192561, 45.243364], [5.577345, 2.956739, 29.205105], [5.596431, 2.755929, 37.192835], [5.564998, 2.948352, 45.242069]]}}, "run_times": ["r²SCAN relaxation of a strained layer in the DFT code, 4 runs (20 atoms): 30 to 125 s each on 16 vCPUs (AMD EPYC, Intel Xeon).", "r²SCAN bands and permittivity of a strained layer in the DFT code, 2 runs (20 atoms): 77 to 165 s each on 16 vCPUs (Intel Xeon).", "r²SCAN, HSE06, dielectric-dependent hybrid and spin–orbit levels of a strained layer in the DFT code, 2 runs (20 atoms): 87 to 292 s each on 16 vCPUs (AMD EPYC, Intel Xeon).", "r²SCAN relaxation of the superlattice (120 atoms): 2,318 s on 16 vCPUs (Intel Xeon)."]}